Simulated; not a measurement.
{"formula": "NpS3", "space_group": "P2_1/m", "property": "band gap", "method": {"name": "HSE06, without phonons or spin–orbit coupling", "program": "dft", "known_error": "We have no test on such magnets, and in our tests on four magnetic dioxides of actinides HSE06 missed the measured gap by 0.3 eV on average."}, "notes": ["The least direct gap is taken within one spin.", "HSE06's band edges were sought on its k-mesh, at points where the ground state's bands lie at or near their edges, and where its own levels pointed to a narrower gap. So a place that symmetry doesn't fix is usually taken from those bands, and is only rough.", "HSE06 with spin–orbit coupling isn't set up here for magnets.", "Spin–orbit coupling, which is left out, splits a partly filled f shell, and may change this gap markedly.", "Coordinates of k are in the reciprocal axes of the conventional cell.", "The remaining notes are on the crystal's structure and ground state.", "A partly filled 5f shell has several states in r²SCAN, and a calculation can end in one that is up to 0.1 eV per atom above the lowest, with another gap and another ranking of the magnetic orders. An order of the 5f electrons can distort a crystal far more here than it really does: in our tests it strained a cubic one by 3.5%.", "The ground state's moments on neptunium are the spins alone, without the orbital moments that spin–orbit coupling brings. The real moments on neptunium, and their order, may be quite different, or they may vanish.", "r²SCAN puts the filled 5f levels of neptunium too high and the empty ones too low, which can close a gap, and then makes its magnetic order unreliable.", "r²SCAN+rVV10 can give a metal moments that are too large, or that the real one lacks, and can choose the wrong order."], "caution": "The crystal's structure or ground state is in some doubt; see the notes after the results.", "structure": {"cell": {"a": 5.351, "b": 4.006, "c": 8.917, "beta": 97.39}, "sites": [["Np", "2e", 0.2172, 0.25, 0.3459], ["S", "2e", 0.0199, 0.25, 0.8313], ["S", "2e", 0.6368, 0.25, 0.8391], ["S", "2e", 0.7362, 0.25, 0.4392]], "relaxed_in": "r²SCAN+rVV10", "starting_structure": "a calculated one from the Alexandria database"}, "values": {"band_gap_eV": 1.32, "gap_type": "indirect", "valence_top_at": "Γ", "conduction_bottom_at": "near k = (0, 0.25, 0.5)", "least_direct_gap_eV": 1.35, "least_direct_gap_at": "Γ", "band_gap_with_spin_orbit_eV": null}, "ground_state": {"method": "r²SCAN+rVV10", "program": "dft", "energy_above_hull_meV_per_atom": 0, "band_gap_eV": 0.0, "band_gap_with_spin_orbit_eV": 0.0, "magnetic_order": "ferromagnetic", "kind_of_order_is_decided_in_this_method": false}, "notes_on_the_results": {"notes": ["Both edges belong to the majority spin.", "The structure was relaxed as a metal's, since r²SCAN+rVV10 leaves it no gap.", "The remaining notes are on the crystal's structure and ground state.", "The crystal's relaxation began in space group Cmcm with 8 atoms in the primitive cell, and didn't keep that symmetry.", "The magnetic order is undecided, since an order that lay near or below parallel spins in rougher runs has no final run on this structure.", "The gap depends on the magnetic order: on the k-points of the final runs in r²SCAN+rVV10, an order with opposed spins at +8.9 meV per Np has a gap of about 0.5 eV, where the given order has none.", "The ground state's bands, in r²SCAN+rVV10, touch or overlap only slightly, and that functional can close a real gap."]}, "run_times": {"this_property": ["HSE06 single point with band energies, 2 runs (8 atoms, 80 k-points, bands at 8 k-points, spin-polarised): 5.7 to 6.0 min each on 16 vCPUs (AMD EPYC).", "PBEsol+U single point, with its SCF unconverged (8 atoms, 18 k-points, spin-polarised): 42 s on 4 vCPUs (Intel Xeon 6975P-C).", "PBEsol+U single point, 2 runs (8 atoms, 18 k-points, spin-polarised): 14 to 65 s each on 4 vCPUs (Intel Xeon).", "PBEsol+U search for the lowest filling of the orbitals (8 atoms, 18 k-points, spin-polarised, light settings): 61 s on 4 vCPUs (Intel Xeon 6975P-C).", "Together these used 3.3 vCPU-hours."]}}